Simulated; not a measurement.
{"formula": "Zr6CN", "space_group": "P-31c", "property": "surface energy and work function", "of": {"face": "(2 -1 -1 2)", "termination": "half a plane of C, with 2 Zr at 1.00 Å beneath it as cut"}, "method": {"name": "r²SCAN on a slab", "program": "dft", "known_error": "In our r²SCAN tests, work functions were 0.2 eV too low on average and up to 0.7 (37 faces of 16 crystals), and five elements' mean surface energies within 21% of measurement; compounds' are untested."}, "notes": ["The surface stress is rough: in our test on one face of a metal, it went from 0.8 to 1.9 N/m with the mesh and the thickness.", "The cut leaves half of one plane on each side, and a face that ends in a whole plane can have very different values.", "The cut breaks 35.3 Zr–Zr (3.19 to 3.45 Å), 5.0 Zr–C (2.30 Å) and 3.4 Zr–N (2.27 Å) bonds per nm², for the two new faces together.", "The slab is bare and stoichiometric. A learned potential (PET-OMat) chose its cut and starting positions, from which r²SCAN relaxed it. A reconstruction may have been missed, and no other thickness was tried."], "caution": "Some of these results are doubtful; see the notes after them.", "structure": {"cell": {"a": 5.715, "c": 10.59}, "sites": [["Zr", "12i", 0.0152, 0.3325, 0.1236], ["C", "2c", "1/3", "2/3", 0.25], ["N", "2b", 0, 0, 0]], "relaxed_in": "r²SCAN", "starting_structure": "a calculated one from the Alexandria database", "slab": {"atoms": 80, "thickness_A": 12.6, "surface_cell": {"a": 9.9, "b": 12.03, "gamma": 90.0}}}, "values": {"surface_energy_J_per_m2": 1.85, "work_function_eV": 3.68, "tensile_surface_stress_averaged_over_directions_N_per_m": 1.1, "outer_atoms_move_out_from_slab_middle_A": {"C": -1.27}}, "ground_state": {"method": "r²SCAN", "program": "dft", "energy_above_hull_meV_per_atom": 67, "magnetic_order": "none"}, "notes_on_the_results": {"notes": ["Relaxing moves C atoms by up to 1.3 Å, so the values are of a face that has rearranged, and may no longer end as it was cut.", "Another cut of this face gives 1.89 J/m², as the mean of its two sides."]}, "run_times": {"this_property": ["The learned potential PET-OMat, first guess at the structure, which DFT may not use (16 atoms): 7 s on 4 vCPUs (AMD EPYC).", "The learned potential PET-OMat, screening and relaxations of candidate slabs, 3 runs (at most 112 atoms): from 40 s (1 face) to 4.6 min (14 faces) on 16 vCPUs, summing to 6.2 min.", "r²SCAN relaxation in a fixed cell, 6 runs (cell with vacuum): from 15 s (16 atoms, 49 k-points, 5 steps) to 3.6 min (80 atoms, 12 k-points, 9 steps) on 16 vCPUs (AMD EPYC), summing to 11 min.", "r²SCAN single point, 10 runs: from 10 s (16 atoms, 100 k-points, cell with vacuum) to 3.4 min (80 atoms, 30 k-points, cell with vacuum) on 16 vCPUs (AMD EPYC), summing to 16 min.", "Together these used 8.8 vCPU-hours.", "These runs were for 6 cuts of its faces together."]}}